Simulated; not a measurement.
{"formula": "LiPuO2(AsO4)", "space_group": "P-1", "property": "relaxed structure and formation energy", "method": {"name": "r²SCAN", "program": "dft", "known_error": "On compounds of Pa to Cm in our tests, with or without rVV10, it missed over 50 measured formation enthalpies by 0.07 to 0.08 eV per atom and 147 volumes by 2.2% on average."}, "notes": ["A learned potential took the relaxation's first steps, and DFT finished it. No distortion of lower symmetry was looked for, except any that an order of spins or orbitals brings, so the crystal may be unstable against one.", "The values with spin–orbit coupling rest on a further run, with no atom moved and the spins started along c. All the others leave it out. With Pa to Cm we haven't tested the coupling's effect on the formation energy against measurement, and it can differ much between functionals and between programs.", "The hull is built from a list of measured and predicted phases of these elements, in the same method. Most of those were relaxed by a learned potential and then loosely by DFT, which in a few left the potential's cell as it was.", "In our tests the cohesive energies of Th to Cm missed by up to 1 eV per atom.", "The density takes Pu's mass number as 244.", "A label such as Pu1 counts that element's sites, in the structure's order.", "Our list of phases has no other structure of this formula, so none was compared.", "A partly filled 5f shell has several states in r²SCAN, and a calculation can end in one that is up to 0.1 eV per atom above the lowest, with another gap and another ranking of the magnetic orders.", "The moments on plutonium are the spins alone, without the orbital moment, which opposes the spin and is usually as large or larger. The real moments on plutonium, and their order, may be quite different, or they may vanish.", "Plutonium has no stable isotope, so this crystal is radioactive.", "With spin–orbit coupling a gap in r²SCAN is usually too narrow, so it needn't be nearer the real one than the gap without.", "r²SCAN can choose the wrong magnetic order, or give one to a crystal that really has none."], "caution": "Some of these results are doubtful; see the notes after them.", "values": {"formation_energy_eV_per_atom": -2.178, "energy_above_hull_meV_per_atom": 0, "cohesive_energy_eV_per_atom": 4.93, "band_gap_eV": 1.52, "gap_is_direct": false, "least_direct_gap_eV": 1.56, "density_g_per_cm3": 5.49, "volume_Å3_per_atom": 14.18, "magnetic_order": "ferromagnetic", "kind_of_order_is_decided_in_this_method": false, "net_moment_μB_per_formula_unit": 2.0, "formation_energy_with_spin_orbit_eV_per_atom": -2.213, "band_gap_with_spin_orbit_eV": 1.4, "dimensions_of_bonding": 3, "is_polar": false, "nearest_neighbours_Å": {"As–O": 1.67, "Pu–O": 1.75, "Li–O": 2.0}, "neighbours": {"Li": "5 O (4 at 2.00 to 2.05 and 1 at 2.59 Å) [distorted LiO₅ trigonal bipyramid; 1 more O at 3.02 Å]", "Pu1 and Pu2": "6 O (2 at 1.75 to 1.76 and 4 at 2.21 to 2.37 Å, the nearest two 180° apart) [PuO₆ octahedron, uneven bonds, angles 80 to 100°]", "As": "4 O (1 at 1.67, 1 at 1.69 and 2 at 1.70 Å) [AsO₄ tetrahedron]", "O1": "1 Pu at 1.76 Å and 1 Li at 2.05 Å", "O2, O4 and O5": "1 As at 1.69 to 1.70 Å, 1 Li at 2.00 to 2.05 Å and 1 Pu at 2.30 to 2.37 Å", "O3": "1 Pu at 1.75 Å and 1 Li at 2.59 Å", "O6": "1 As at 1.67 Å and 1 Pu at 2.21 Å"}, "shortest_distances_of_other_pairs_Å": {"Li–Pu": 3.33}, "lowest_mixture_of_other_formulas": [{"formula": "LiAsO3", "space_group": "R-3", "share_of_atoms": 0.556, "formation_energy_eV_per_atom": -1.716, "structure_is_from": "the Materials Project"}, {"formula": "PuO2", "space_group": "Fm-3m", "share_of_atoms": 0.333, "formation_energy_eV_per_atom": -3.581, "structure_is_from": "the Materials Project"}, {"formula": "O2", "space_group": "C2/m", "share_of_atoms": 0.111, "formation_energy_eV_per_atom": -0.028, "structure_is_from": "the Materials Project"}], "energy_above_that_mixture_meV_per_atom": -28}, "structure": {"cell": {"a": 5.012, "b": 5.243, "c": 10.169, "alpha": 90.16, "beta": 97.1, "gamma": 105.61}, "sites": [["Li", "2i", 0.0525, 0.4504, 0.767], ["Pu", "1a", 0, 0, 0], ["Pu", "1h", 0.5, 0.5, 0.5], ["As", "2i", 0.4266, 0.0287, 0.7443], ["O", "2i", 0.178, 0.4785, 0.4031], ["O", "2i", 0.1995, 0.835, 0.8381], ["O", "2i", 0.251, 0.3018, 0.992], ["O", "2i", 0.2578, 0.8374, 0.1652], ["O", "2i", 0.2965, 0.2741, 0.6796], ["O", "2i", 0.4588, 0.8388, 0.6185]], "relaxed_in": "r²SCAN", "before_relaxation": {"source": "a guess, made by putting other elements into another crystal's structure, and relaxing or resizing it with learned potentials", "space_group": "P-1", "cell": {"a": 5.052, "b": 5.31, "c": 9.943, "alpha": 90.08, "beta": 97.23, "gamma": 104.45}, "sites": [["Li", "2i", 0.0551, 0.445, 0.7722], ["Pu", "1a", 0, 0, 0], ["Pu", "1h", 0.5, 0.5, 0.5], ["As", "2i", 0.4198, 0.0217, 0.7427], ["O", "2i", 0.1786, 0.473, 0.3969], ["O", "2i", 0.202, 0.8305, 0.8412], ["O", "2i", 0.237, 0.3043, 0.9873], ["O", "2i", 0.2602, 0.8552, 0.1704], ["O", "2i", 0.292, 0.2701, 0.6797], ["O", "2i", 0.4413, 0.8315, 0.6117]]}}, "notes_on_the_results": {"notes": ["Another state ties with parallel spins, which are shown by convention.", "The lowest orders that were compared lie within 1 meV per magnetic atom of each other, so in this method the crystal would order only below about 10 K, if at all, unless other pairs of spins couple more strongly.", "Through its 5 O, Li shares an edge with 1 Pu, and corners with 3 Pu and 3 As. Through its 6 O, Pu1 shares edges with 2 Li, and corners with 2 Li and 4 As. Through its 6 O, Pu2 shares corners with 4 Li and 4 As. Through its 4 O, As shares corners with 3 Li and 4 Pu.", "The formation energy is relative to bcc Li, distorted δ-Pu (not its usual form, antiferromagnetic in r²SCAN, unlike the real metal), black As (not its usual form) and O₂ molecules.", "The magnetic order is undecided, since the lowest states are too close to rank with confidence.", "The gap depends on the order: in r²SCAN and on the same k-points, another state, with opposed spins and no net moment, has a gap that is 0.08 eV wider.", "The band gap is indirect, from Γ to the zone-boundary point k = (0.5, −0.5, 0). Both edges of the gap belong to the majority spin. The least direct gap within one spin lies at the zone-boundary point k = (0, 0.5, −0.5). r²SCAN puts the filled 5f levels of plutonium too high and the empty ones too low, so the real gap may be much wider than r²SCAN's, as it was by 1.5 to 2 eV in our tests of three dioxides. Here k is in the reciprocal axes of the conventional cell."]}, "run_times": {"relaxation_and_ground_state": ["The learned potential PET-OMat, first guess at the structure, which DFT may not use (18 atoms): 14 s on 4 vCPUs (AMD EPYC).", "r²SCAN single point, 26 runs (spin-polarised): from 20 s (18 atoms, 40 k-points) to 3.8 min (36 atoms, 84 k-points) on 16 vCPUs, summing to 28 min.", "r²SCAN single point, 7 runs (18 atoms, light settings): from 20 s (24 k-points) to 79 s (32 k-points, spin-polarised) on 4 vCPUs (Intel Xeon), summing to 6.6 min.", "r²SCAN relaxation (18 atoms, 40 k-points, spin-polarised, 11 steps): 1.8 min on 16 vCPUs (AMD EPYC).", "r²SCAN single point with band energies, 3 runs (18 atoms, spin-polarised): from 33 s (24 k-points, bands at 14 k-points) to 2.9 min (168 k-points, bands at 22 k-points) on 16 vCPUs (Intel Xeon), summing to 5.5 min.", "r²SCAN+SOC single point with band energies, 2 runs (18 atoms, 24 k-points): 1.7 min (bands at 14 k-points) and 7.3 min (with a search for the band edges over many further k-points) on 16 vCPUs (AMD EPYC).", "Together these used 12 vCPU-hours."]}}